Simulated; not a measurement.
{"formula": "Ni2B", "space_group": "C2/m", "property": "electric field gradients and quadrupole couplings", "method": {"name": "r²SCAN", "program": "our DFT code", "known_error": "In our tests on 74 crystals, 83 quadrupole couplings of various elements lay typically 10% from the measured ones, and within 25% four times in five, though small ones can be far off."}, "notes": ["The gradients are for atoms at rest. Vzz is the tensor's principal value of largest size. A coupling is the size of eQVzz/h, for the isotope's tabulated quadrupole moment Q (Stone, IAEA, INDC(NDS)-0833, 2021). A site's number counts its element's sites in the structure's order."], "caution": "Some of these results are doubtful; see the notes after them.", "values": {"sites": {"Ni1": {"Vzz_1e21_V_per_m2": -2.62, "asymmetry": 0.43, "isotope": "61Ni", "quadrupole_coupling_size_MHz": 10.3, "highest_NQR_line_MHz": 5.28}, "Ni2": {"Vzz_1e21_V_per_m2": -3.26, "asymmetry": 0.37, "isotope": "61Ni", "quadrupole_coupling_size_MHz": 12.8, "highest_NQR_line_MHz": 6.53}, "B": {"Vzz_1e21_V_per_m2": 0.37, "asymmetry": 0.43, "Vzz_axis": "at 76° to its shortest bond (to B)", "isotope": "11B", "quadrupole_coupling_size_MHz": 0.358, "highest_NQR_line_MHz": 0.185}}}, "structure": {"cell": {"a": 7.669, "b": 2.95, "c": 5.579, "beta": 123.84}, "sites": [["Ni", "4i", 0.0826, 0, 0.3631], ["Ni", "4i", 0.3212, 0, 0.9093], ["B", "4i", 0.3678, 0, 0.3298]], "relaxed_in": "r²SCAN", "starting_structure": "a calculated one from the Alexandria database"}, "ground_state": {"method": "r²SCAN", "program": "our DFT code", "energy_above_hull_meV_per_atom": 15, "magnetic_order": "none"}, "notes_on_the_results": {"notes": ["By Löwdin's projections, B's p orbital along the axis of Vzz holds 0.97 electrons, and the two across it 0.94 each on average. These counts move charge from anions to cations, so they compare only between sites with like neighbours, and to about 0.03 electron. In our tests an imbalance of under 0.2 electron followed the gradient poorly.", "The gradient at Ni1 and Ni2 is less sure than the known error says. In our repeats of gradients over 0.3 × 10²¹ V/m² that passed our other checks, our DFT code's and VASP's sizes differed by over a quarter at 17 of 48 sites of Ni and 12 of 44 of Ir, against 4% of all others.", "At Ni1 and Ni2, a coarser mesh of k-points may change the gradient by up to a quarter, or by 0.04 × 10²¹ V/m² where it is small.", "The remaining notes are on the crystal's structure and ground state.", "The crystal lies 15 meV per atom above another structure of this formula, a measured one (COD 1511265) in space group I4/mcm."]}, "run_times": {"this_property": ["Our DFT code, r²SCAN single point with electric field gradients, 2 runs (6 atoms): 14 s (3,600 k-points) and 28 s (7,605 k-points) on 16 vCPUs (AMD EPYC).", "Our DFT code, r²SCAN single point (6 atoms, 1,728 k-points): 31 s on 4 vCPUs (AMD EPYC).", "Together these used 13 vCPU-minutes."]}}